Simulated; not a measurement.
{"formula": "Li3UV2S6", "space_group": "C2/m", "property": "relaxed structure and formation energy", "method": {"name": "r²SCAN", "program": "dft", "known_error": "On compounds of Pa to Cm in our tests, with or without rVV10, it missed over 50 measured formation enthalpies by 0.07 to 0.08 eV per atom and 147 volumes by 2.2% on average. Its competing phases and elements may have used any of our builds. Put on one zero, their energies agreed within 0.13 meV per atom in nine of ten, but about one magnetic run in fifty ended in another state."}, "notes": ["A learned potential took the relaxation's first steps, and DFT finished it. No distortion of lower symmetry was looked for, except any that an order of spins or orbitals brings, so the crystal may be unstable against one.", "The values with spin–orbit coupling rest on a further run, with no atom moved and the spins started along c. All the others leave it out. With Pa to Cm we haven't tested the coupling's effect on the formation energy against measurement, and it can differ much between functionals and between programs.", "The hull is built from a list of measured and predicted phases of these elements, in the same method. Most of those were relaxed by a learned potential and then loosely by DFT, which in a few left the potential's cell as it was.", "In our tests the cohesive energies of 22 transition metals missed by 0.4 eV per atom on average, and a compound carries its elements' errors in proportion.", "In our tests the cohesive energies of Th to Cm missed by up to 1 eV per atom.", "A label such as Li1 counts that element's sites, in the structure's order.", "The formation energy is relative to bcc Li, α-U, bcc V and orthorhombic S₈.", "Our list of phases has no other structure of this formula, so none was compared.", "A partly filled 5f shell has several states in r²SCAN, and a calculation can end in one that is up to 0.1 eV per atom above the lowest, with another gap and another ranking of the magnetic orders.", "The moments on uranium are the spins alone, without the orbital moment, which opposes the spin and is usually as large or larger. The real moments on uranium, and their order, may be quite different, or they may vanish.", "Uranium has no stable isotope, so this crystal is radioactive.", "r²SCAN can choose the wrong magnetic order, or give one to a crystal that really has none."], "caution": "Some of these results are doubtful; see the notes after them.", "structure": {"cell": {"a": 6.315, "b": 10.937, "c": 6.471, "beta": 108.95}, "sites": [["Li", "2a", 0, 0, 0], ["Li", "4g", 0, 0.3328, 0], ["U", "2d", 0, 0.5, 0.5], ["V", "4h", 0, 0.1667, 0.5], ["S", "4i", 0.2278, 0, 0.7387], ["S", "8j", 0.2451, 0.1759, 0.2629]], "relaxed_in": "r²SCAN", "before_relaxation": {"source": "a calculated one from the Alexandria database", "space_group": "C2/m", "cell": {"a": 6.282, "b": 10.878, "c": 6.482, "beta": 108.93}, "sites": [["Li", "2a", 0, 0, 0], ["Li", "4g", 0, 0.3348, 0], ["U", "2d", 0, 0.5, 0.5], ["V", "4h", 0, 0.1667, 0.5], ["S", "4i", 0.2242, 0, 0.7386], ["S", "8j", 0.2431, 0.178, 0.2634]]}}, "values": {"formation_energy_eV_per_atom": -1.564, "energy_above_hull_meV_per_atom": 0, "cohesive_energy_eV_per_atom": 4.67, "band_gap_eV": 0.55, "gap_is_direct": false, "least_direct_gap_eV": 0.69, "density_g_per_cm3": 4.35, "volume_Å3_per_atom": 17.61, "magnetic_order": "ferromagnetic", "kind_of_order_is_decided_in_this_method": false, "net_moment_μB_per_formula_unit": 7.0, "formation_energy_with_spin_orbit_eV_per_atom": -1.567, "band_gap_with_spin_orbit_eV": 0.5, "dimensions_of_bonding": 3, "is_polar": false, "nearest_neighbours_Å": {"V–S": 2.51, "Li–S": 2.55, "U–S": 2.65}, "neighbours": {"Li1": "6 S (2 at 2.55 and 4 at 2.70 Å) [LiS₆ octahedron, angles 85 to 95°]", "Li2": "6 S (2 at 2.55 and 4 at 2.70 Å) [LiS₆ octahedron, angles 85 to 96°]", "U": "6 S (4 at 2.65 and 2 at 2.66 Å) [US₆ octahedron]", "V": "6 S (4 at 2.51 and 2 at 2.52 Å) [VS₆ octahedron, angles 87 to 94°]", "S1": "2 V at 2.52 Å, 3 Li (1 at 2.55 and 2 at 2.70 Å) and 1 U at 2.66 Å", "S2": "2 V at 2.51 Å, 3 Li (1 at 2.55 and 2 at 2.70 Å) and 1 U at 2.65 Å"}, "shortest_distances_of_other_pairs_Å": {"Li–Li": 3.64, "V–V": 3.65, "U–V": 3.65, "Li–V": 3.71, "Li–U": 3.72}, "lowest_mixture_of_other_formulas": [{"formula": "V3S4", "space_group": "C2/m", "share_of_atoms": 0.292, "formation_energy_eV_per_atom": -1.304, "structure_is_from": "the Materials Project"}, {"formula": "Li2S", "space_group": "Fm-3m", "share_of_atoms": 0.25, "formation_energy_eV_per_atom": -1.511, "structure_is_from": "the Materials Project"}, {"formula": "Li2US3", "space_group": "C2/m", "share_of_atoms": 0.25, "formation_energy_eV_per_atom": -1.695, "structure_is_from": "the Materials Project"}, {"formula": "UVS3", "space_group": "Pnma", "share_of_atoms": 0.208, "formation_energy_eV_per_atom": -1.658, "structure_is_from": "the Materials Project"}], "energy_above_that_mixture_meV_per_atom": -37}, "notes_on_the_results": {"notes": ["Another state ties with parallel spins, which are shown by convention.", "Through its 6 S, each Li shares edges with 6 Li, 2 U and 4 V, and corners with 2 U and 4 V. Through its 6 S, U shares edges with 6 Li and 6 V, and corners with 6 Li. Through its 6 S, V shares edges with 6 Li, 3 U and 3 V, and corners with 6 Li.", "The magnetic order is undecided, since the lowest states are too close to rank with confidence.", "The gap depends on the order: in r²SCAN and on the same k-points, another state, with opposed spins and no net moment, has a gap that is 0.09 eV wider.", "The band gap is indirect, from a point near k = (0.01, 0.42, 0.48) to the zone-boundary point k = (0.5, 0.5, 0). Both edges of the gap belong to the majority spin. The least direct gap within one spin lies at a point near k = (0.01, 0.6, −0.5). r²SCAN puts the filled 5f levels of uranium too high and the empty ones too low, so the real gap may be much wider than r²SCAN's. Here k is in the reciprocal axes of the conventional cell.", "Spin–orbit coupling changes the gap by at most a third, and on average narrows the direct gaps by under a third of the least one, so the bands are taken not to be inverted by it."]}, "run_times": {"relaxation_and_ground_state": ["The learned potential PET-OMat, first guess at the structure, which DFT may not use (12 atoms): 8 s on 4 vCPUs (Intel Xeon).", "r²SCAN single point, 8 runs (12 atoms): from 12 s (100 k-points, light settings) to 30 s (96 k-points, spin-polarised, light settings) on 4 vCPUs (Intel Xeon), summing to 3.0 min.", "r²SCAN single point, 16 runs (spin-polarised): from 8 s to 49 s (both of those: 12 atoms, 192 k-points) on 16 vCPUs, summing to 5.6 min.", "r²SCAN relaxation, 2 runs (12 atoms, 100 k-points, spin-polarised): 54 s (6 steps) and 95 s (7 steps) on 16 vCPUs.", "r²SCAN single point, 2 runs (24 atoms, 48 k-points, spin-polarised, light settings): 23 to 34 s each on 16 vCPUs.", "r²SCAN single point with band energies, 3 runs (12 atoms, 192 k-points, spin-polarised): from 9 s (bands at 30 k-points) to 44 s (bands at 89 k-points) on 16 vCPUs, summing to 66 s.", "r²SCAN single point with band energies (12 atoms, 63 k-points, bands at 18 k-points, spin-polarised): 39 s on 4 vCPUs (Intel Xeon).", "r²SCAN+SOC single point with band energies, 2 runs (12 atoms, 63 k-points): 97 s (bands at 18 k-points) and 7.8 min (with a search for the band edges over many further k-points) on 16 vCPUs (Intel Xeon).", "Together these used 5.5 vCPU-hours."]}}